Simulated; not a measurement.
{"formula": "CaPt3Si", "space_group": "I4mm", "property": "optical response and colour of a metal", "method": {"name": "r²SCAN", "program": "dft", "known_error": "In our tests on 21 metals, its reflectance near 633 nm missed the measured one by 4 percentage points in the median, but by 19 to 28 in copper, TiN and AuAl₂, and in an earlier test by 38 in VN."}, "notes": ["The spectrum is that of independent particles, without local fields or spin–orbit coupling. The free electrons' damping isn't calculated, but taken as 0.1 eV. The transitions between bands are smeared by 0.1 eV, and their lifetimes, which would smooth peaks and dips, are left out.", "A reflectance is a flat surface's at normal incidence, and the colour is that of its mirror reflection in daylight. They and ε are means over polarisations. The film is free-standing and has that mean ε, and the sunlight is AM1.5G. The sphere is far smaller than the wavelength, and a value for a range is a mean over photon energy.", "The lowest plasmon is taken as the first energy at which ε₁ rises through zero with an ε₂ under 2, or under 5 if that zero is sharp. The strongest peak of energy loss can lie far higher. Over 8 eV ε₁ often grazes zero, so the plasmon can be many eV wide, and another zero could have counted. Its energy hasn't been tested against measurement."], "structure": {"cell": {"a": 4.048, "c": 10.847}, "sites": [["Ca", "2a", 0, 0, 0], ["Pt", "2a", 0, 0, 0.4239], ["Pt", "4b", 0, 0.5, 0.2464], ["Si", "2a", 0, 0, 0.6312]], "relaxed_in": "r²SCAN", "starting_structure": "a guess, made by putting other elements into another crystal's structure, and relaxing or resizing it with learned potentials"}, "values": {"unscreened_plasma_energy_of_free_electrons_eV": 3.25, "least_unscreened_plasma_energy_over_polarisations_eV": 3.18, "polarisation_of_plasmon_and_onset": "none, as they are those of the mean ε", "lowest_plasmon_eV": 13.9, "interband_onset_eV": null, "reflectance_percent": {"450 nm": 54, "550 nm": 58, "633 nm": 60, "650 nm": 61}, "permittivity_at_633_nm": {"ε1": -4.5, "ε2": 25}, "interband_ε2": {"0.5 eV": 27, "0.75 eV": 30, "1 eV": 36, "1.25 eV": 39, "1.5 eV": 42, "2 eV": 23, "3 eV": 12, "5 eV": 5.5}, "plasmonic_quality_−ε1/ε2_at_633_nm": 0.18, "colour_CIELAB": {"L*": 81, "a*": 0, "b*": 3, "C*": 3}, "sunlight_absorbed_by_an_opaque_piece_percent": 41, "daylight_through_a_10_nm_film_percent": 21, "width_of_hyperbolic_range_eV": 0.0, "absorption_of_a_small_sphere_in_water_um2_per_um3": {"400 to 700 nm": 16, "700 to 1350 nm": 3.3}, "mean_interband_ε2_from_800_to_2500_nm": 35}, "ground_state": {"method": "r²SCAN", "program": "dft", "energy_above_hull_meV_per_atom": 0, "magnetic_order": "none"}, "notes_on_the_results": {"notes": ["The free electrons' plasma energy is 3.25 eV (3.2 across c and 3.4 along c). The mean ε₁ first rises through zero at 0.44 eV, but with an ε₂ of 36 that is too damped to count as a plasmon. The lowest zero that is sharp, or has little loss, is the plasmon at 13.90 eV.", "Up to 8 eV, the mean ε₂ of the transitions between bands has a local peak of 44 at 1.4 eV. It is already over 1 at 0.3 eV, the lowest energy that is looked at, so no onset is given. A clear window, in which it stays under 1 just above the plasmon, is looked for only where the plasmon lies under 5 eV.", "At 633 nm, depending on the polarisation, it reflects 62% across c and 57% along c, a contrast of 5 points.", "The absorption of a small sphere of it in water has no strong, clear peak between 0.5 and 5 eV, but rises to 75 μm² per μm³ by 5 eV. The sphere's plasmon needs ε₁ near −3.5 and a small ε₂.", "From 5.58 eV to 6.01 eV, ε₁ is negative for one polarisation and positive for another, and that is the widest of several such stretches. But to count as hyperbolic it has to be larger in size than ε₂ in both, and no such range is 0.05 eV wide. Within that stretch it comes nearest at 5.71 eV, where ε is −0.48 + 4.1i across c and 0.57 + 4.7i along c."]}, "run_times": {"this_property": ["r²SCAN single point with independent-particle optics (5 atoms, 800 k-points, 47 empty bands): 9.0 min on 4 vCPUs (AMD EPYC)."]}}